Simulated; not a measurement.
{"material": "amorphous C₆₈Si₁₄N₁₃H₅ at 2.509 g/cm³", "family": "covalent amorphous films", "design": {"base": "C", "second": "H", "second_percent": 5, "third": "Si", "third_percent": 14, "fourth": "N", "fourth_percent": 13, "packing": 80}, "nominal_atomic_percent": {"C": 68.0, "H": 5.0, "N": 13.0, "Si": 14.0}, "method": "One cell of this glass, which learned potentials quenched from the melt and DFT then relaxed. One cell's values scatter about the glass's. Springs hindered gas molecules from forming while it was hot, and where there is Si they also hinder any O from bonding to C or H. The density is an input. So fast a quench leaves far more dangling bonds than a real film has, and the composition may really crystallise or unmix. VASP then calculated the cells in r²SCAN+rVV10 at one k-point, without spin. A cell counts as relaxed if no force is over 0.15 eV/Å. A learned potential proposes how the ions follow a strain or a field, and directions in which it slides are pinned. That can leave one cell's modulus a fifth too high. The moduli are Voigt's averages, an upper bound. Neighbours are counted within 0.4 Å of the sum of their covalent radii but not across four-membered rings, and their means are over the atoms other than hydrogen. The mean bond length averages each kind of bond's median, and leaves out bonds to hydrogen. The formation energy is from the elements' crystals and molecules, whose runs had their own cutoff and k-meshes, with no correction. The electrons' responses are plain r²SCAN's. The spectrum is of independent electrons on a finer mesh, with the empty bands raised by HSE06's shift. The index is at 633 nm, from ε∞ in a finite field, with that spectrum's dispersion. A defect's absorption can pull a cell's index below √ε∞.", "check_against_measurements": {"summary": "Against measurements on deposited films, at their measured densities, this method's mean error, and its root-mean-square error in a change, were: Young's modulus 15% high and 31% (9 cases, and 4 with no value); index 31% high and 76% (10 cases, and 7 with no value); dielectric constant κ 4% low and 23% (13 cases, and 1 with no value). Over amorphous materials of all sorts, they were 1% high and 2% for 50 bond lengths, and 1% high and 13% for 53 coordination numbers. The index did no better than predicting no change. No formation energy or thermal conductivity was compared.", "properties": {"Young's modulus": {"bar": "missed, with an error in a change of 31%, against a bar of 22% and 143% for predicting no change", "least_change_taken_as_resolved": "37%"}, "dielectric constant κ": {"bar": "missed, with an error in a change of 23%, against a bar of 15% and 40% for predicting no change", "least_change_taken_as_resolved": "27%"}, "mean bond length": {"bar": "missed, with an error in a change of 2.7% among films, against a bar of 2% and 22% for predicting no change", "least_change_taken_as_resolved": "4%"}, "mean coordination number": {"bar": "missed, with an error in a change of 13% (15% among films), against a bar of 10% and 69% for predicting no change", "least_change_taken_as_resolved": "17%"}}, "failed": {"refractive index": "an error in a change of 76%, against a bar of 3.5% and 18% for predicting no change"}}, "atoms_in_the_cell": {"C": 68, "H": 5, "N": 13, "Si": 14}, "density_g_per_cm3": 2.509, "youngs_modulus_gpa": 240.492, "mean_coordination": 3.253, "mean_bond_length_angstrom": 1.587, "formation_energy_ev_per_atom": 0.254, "pressure_gpa": -3.322, "bulk_modulus_gpa": 160.998, "shear_modulus_gpa": 96.117, "hse06_gap_between_levels_at_gamma_ev": 0.448, "failures": ["It gave no response to a field. Its gap in r²SCAN is under 0.25 eV, which is too narrow for a finite field."], "structure_from_the_learned_potential": {"cubic_cell_side_angstrom": 9.742, "positions_angstrom": {"C": [[9.007, 8.129, 8.98], [4.983, 3.568, 4.823], [4.515, 2.187, 0.325], [3.612, 1.019, 4.112], [7.428, 6.524, 2.726], [6.902, 7.794, 2.285], [4.669, 1.052, 3.216], [7.745, 1.387, 4.638], [6.583, 0.779, 8.029], [8.407, 0.033, 4.797], [0.471, 9.509, 6.791], [6.787, 1.863, 5.609], [2.083, 7.47, 7.134], [1.167, 3.111, 8.771], [3.694, 6.968, 1.282], [5.149, 0.636, 8.034], [8.617, 9.434, 8.56], [7.484, 8.444, 1.163], [1.484, 8.733, 7.464], [2.825, 7.129, 8.286], [5.076, 8.522, 6.241], [3.181, 1.95, 8.221], [0.079, 9.582, 5.449], [2.791, 1.581, 6.912], [3.818, 6.735, 2.8], [7.392, 0.231, 9.061], [5.478, 0.001, 2.573], [4.252, 8.283, 5.018], [0.776, 3.79, 2.434], [0.685, 9.327, 4.249], [9.105, 2.912, 7.037], [6.527, 5.608, 3.369], [2.489, 2.817, 9.075], [5.776, 8.395, 2.905], [5.728, 2.826, 5.731], [6.934, 9.625, 0.608], [2.064, 9.003, 3.961], [8.579, 1.674, 7.181], [1.513, 2.32, 4.943], [5.297, 3.487, 3.366], [3.243, 4.952, 6.236], [7.197, 1.353, 6.934], [3.579, 5.698, 0.425], [9.131, 9.385, 3.469], [3.281, 3.039, 0.631], [0.798, 2.865, 7.407], [3.417, 0.458, 6.284], [3.531, 4.502, 1.155], [2.693, 8.222, 9.208], [6.26, 6.337, 5.792], [5.111, 2.274, 2.672], [4.968, 7.529, 3.841], [9.269, 0.444, 7.611], [1.666, 2.272, 6.402], [8.511, 7.814, 0.484], [4.584, 9.679, 6.913], [3.177, 8.195, 0.803], [6.079, 0.615, 1.437], [5.663, 2.071, 1.298], [3.369, 5.847, 8.66], [3.533, 5.045, 7.549], [2.547, 2.0, 4.012], [4.379, 1.516, 8.834], [6.323, 4.377, 2.784], [3.896, 4.477, 5.015], [5.873, 6.394, 4.454], [3.266, 9.518, 4.863], [5.816, 7.41, 6.771]], "H": [[5.427, 2.971, 6.763], [5.566, 4.873, 9.725], [3.549, 7.506, 5.377], [7.706, 9.039, 5.204], [8.848, 8.424, 3.088]], "N": [[7.014, 5.35, 6.469], [1.105, 7.651, 2.021], [8.501, 2.743, 0.904], [6.087, 7.207, 8.045], [6.546, 4.651, 9.525], [1.262, 6.165, 4.392], [0.096, 5.651, 6.903], [1.874, 9.159, 8.719], [9.041, 4.362, 4.679], [0.137, 5.497, 0.117], [8.328, 2.076, 3.557], [1.08, 1.056, 1.733], [8.716, 6.111, 2.558]], "Si": [[9.258, 6.292, 8.399], [1.917, 9.226, 1.919], [9.051, 1.233, 2.144], [1.578, 6.041, 6.107], [7.013, 5.776, 8.252], [0.138, 3.791, 0.531], [9.65, 6.739, 1.268], [8.594, 4.576, 6.278], [6.951, 3.517, 1.073], [3.832, 4.872, 3.046], [0.112, 5.238, 3.52], [2.09, 7.252, 3.39], [2.077, 2.478, 2.211], [9.731, 2.959, 4.037]]}}, "structure_relaxed_by_dft": {"cubic_cell_side_angstrom": 9.742, "positions_angstrom": {"C": [[8.979, 8.117, 9.005], [4.993, 3.575, 4.828], [4.517, 2.199, 0.321], [3.626, 1.047, 4.124], [7.455, 6.533, 2.784], [6.919, 7.826, 2.352], [4.694, 1.069, 3.236], [7.736, 1.385, 4.629], [6.584, 0.774, 8.028], [8.407, 0.026, 4.771], [0.45, 9.483, 6.781], [6.784, 1.859, 5.609], [2.11, 7.479, 7.118], [1.171, 3.158, 8.757], [3.712, 6.991, 1.273], [5.15, 0.645, 8.03], [8.619, 9.429, 8.581], [7.452, 8.425, 1.189], [1.478, 8.726, 7.455], [2.886, 7.17, 8.255], [5.054, 8.511, 6.261], [3.177, 1.978, 8.213], [0.073, 9.558, 5.421], [2.773, 1.591, 6.907], [3.833, 6.756, 2.805], [7.385, 0.21, 9.069], [5.483, 0.005, 2.59], [4.232, 8.281, 5.019], [0.795, 3.803, 2.43], [0.705, 9.329, 4.232], [9.105, 2.908, 7.045], [6.552, 5.627, 3.383], [2.495, 2.851, 9.07], [5.79, 8.412, 2.961], [5.73, 2.819, 5.738], [6.894, 9.589, 0.607], [2.085, 9.025, 3.937], [8.583, 1.644, 7.157], [1.514, 2.338, 4.933], [5.336, 3.501, 3.376], [3.197, 4.911, 6.238], [7.201, 1.343, 6.929], [3.59, 5.715, 0.426], [9.147, 9.417, 3.424], [3.279, 3.064, 0.625], [0.793, 2.906, 7.407], [3.386, 0.454, 6.286], [3.545, 4.518, 1.15], [2.726, 8.237, 9.18], [6.217, 6.324, 5.807], [5.102, 2.283, 2.676], [4.957, 7.537, 3.856], [9.256, 0.417, 7.595], [1.664, 2.304, 6.39], [8.454, 7.771, 0.484], [4.562, 9.678, 6.932], [3.203, 8.2, 0.784], [6.055, 0.595, 1.431], [5.648, 2.055, 1.295], [3.42, 5.869, 8.654], [3.522, 5.079, 7.538], [2.561, 2.013, 4.018], [4.379, 1.541, 8.832], [6.361, 4.369, 2.815], [3.898, 4.471, 5.003], [5.839, 6.391, 4.469], [3.264, 9.53, 4.855], [5.778, 7.39, 6.795]], "H": [[5.406, 2.936, 6.771], [5.551, 4.764, 9.712], [3.495, 7.518, 5.36], [7.686, 9.018, 5.125], [8.856, 8.447, 3.067]], "N": [[6.981, 5.328, 6.478], [1.098, 7.66, 2.028], [8.538, 2.7, 0.94], [6.079, 7.199, 8.067], [6.547, 4.593, 9.522], [1.259, 6.182, 4.405], [0.054, 5.679, 6.902], [1.877, 9.166, 8.704], [9.044, 4.361, 4.693], [0.157, 5.492, 0.122], [8.293, 2.092, 3.545], [1.122, 1.054, 1.705], [8.727, 6.094, 2.561]], "Si": [[9.24, 6.289, 8.416], [1.941, 9.223, 1.892], [9.11, 1.257, 2.134], [1.555, 6.024, 6.121], [7.0, 5.75, 8.273], [0.153, 3.794, 0.547], [9.649, 6.75, 1.259], [8.567, 4.573, 6.289], [6.983, 3.478, 1.087], [3.85, 4.885, 3.042], [0.124, 5.233, 3.534], [2.105, 7.263, 3.404], [2.113, 2.487, 2.207], [9.731, 2.955, 4.05]]}}, "run_times": ["melt and quenches on learned NEPs in LAMMPS, and an anneal on PET-MAD-S 1.6, 6 runs (100 to 101 atoms): 5,204 to 6,161 s each on 4 vCPUs (AMD EPYC).", "r²SCAN+rVV10 relaxation in VASP, 6 runs (100 to 101 atoms): 330 to 724 s each on 16 vCPUs (AMD EPYC).", "r²SCAN response to a field in VASP, with no result, 3 runs: 42 to 100 s each on 16 vCPUs (AMD EPYC).", "r²SCAN+rVV10 elastic constants in VASP, 6 runs (100 to 101 atoms): 507 to 1,059 s each on 16 vCPUs (AMD EPYC, Intel Xeon).", "HSE06 levels in VASP, 4 runs (100 to 101 atoms): 83 to 101 s each on 16 vCPUs (AMD EPYC).", "r²SCAN optical spectrum in VASP, 4 runs (100 to 101 atoms): 234 to 383 s each on 16 vCPUs (AMD EPYC).", "r²SCAN response to a field in VASP (100 atoms): 1,589 s on 16 vCPUs (AMD EPYC).", "a step, with no result: 9,152 s on 16 vCPUs (AMD EPYC).", "r²SCAN+rVV10 force constants in VASP (100 atoms): 983 s on 16 vCPUs (AMD EPYC)."]}